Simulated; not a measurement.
{"formula": "C11H8ClN3O", "space_group": "P-1", "property": "spin–orbit splittings at the band edges", "method": {"name": "r²SCAN with spin–orbit coupling", "program": "dft", "known_error": "In our tests on 11 semiconductors with no atom heavier than tellurium, r²SCAN's split-off energies were typically 5% under the measured ones (in Carrier and Wei, arXiv:cond-mat/0403409), while its gaps are usually too narrow, and its spin splittings have had only one test against measurement (Sakano et al., arXiv:1205.3005)."}, "notes": ["The bands, and so the gap, were made self-consistent with spin–orbit coupling, with no atom moved.", "The crystal has an inversion, which with time reversal keeps every level twofold, so no band's spins are split.", "Coordinates of k are in the reciprocal axes of the conventional cell.", "The remaining notes are on the crystal's structure and ground state.", "In a crystal of molecules, the gap in r²SCAN+rVV10 was typically 35 to 45% narrower than by G₀W₀ in our tests."], "structure": {"cell": {"a": 5.811, "b": 7.067, "c": 12.967, "alpha": 99.9, "beta": 97.62, "gamma": 110.93}, "sites": [["C", "2i", 0.0273, 0.2097, 0.4526], ["C", "2i", 0.0436, 0.4751, 0.7322], ["C", "2i", 0.05, 1.0013, 0.7587], ["C", "2i", 0.0787, 0.6456, 0.3807], ["C", "2i", 0.1074, 0.4803, 0.2002], ["C", "2i", 0.1941, 0.1147, 0.2999], ["C", "2i", 0.2177, 0.9089, 0.6067], ["C", "2i", 0.2321, 0.2195, 0.405], ["C", "2i", 0.2363, 0.6866, 0.9347], ["C", "2i", 0.2551, 0.0144, 0.7123], ["C", "2i", 0.3881, 0.6436, 0.8672], ["H", "2i", 0.2652, 0.3738, 0.5993], ["H", "2i", 0.3082, 0.5301, 0.2304], ["H", "2i", 0.3172, 0.7724, 0.0174], ["H", "2i", 0.3538, 0.125, 0.2636], ["H", "2i", 0.3775, 0.9243, 0.5701], ["H", "2i", 0.4221, 0.3071, 0.4515], ["H", "2i", 0.4448, 0.1096, 0.7574], ["H", "2i", 0.41, 0.3054, 0.1039], ["O", "2i", 0.3069, 0.7016, 0.4128], ["N", "2i", 0.0115, 0.3746, 0.0987], ["N", "2i", 0.0824, 0.3177, 0.5598], ["N", "2i", 0.2919, 0.5375, 0.7656], ["Cl", "2i", 0.0933, 0.132, 0.8905]], "relaxed_in": "r²SCAN+rVV10", "starting_structure": "a measured one from the Crystallography Open Database"}, "values": {"r²SCAN_gap_without_the_coupling_eV": 2.4, "r²SCAN_gap_with_the_coupling_eV": 2.4, "valence_top_at": "zone-boundary point k = (0, 0.5, 0)", "conduction_bottom_at": "zone-boundary point k = (0, 0.5, −0.5)", "valence_spin_splitting_meV": 0, "valence_spin_splitting_coefficient_α_eV_Å": 0, "conduction_spin_splitting_meV": 0, "conduction_spin_splitting_coefficient_α_eV_Å": 0}, "ground_state": {"method": "r²SCAN+rVV10", "program": "dft", "energy_above_hull_meV_per_atom": 284, "magnetic_order": "none"}, "notes_on_the_results": {"notes": ["Without the coupling, neither edge is a threefold level that lies clear of the other bands, so no split-off energy is given."]}, "run_times": {"this_property": ["r²SCAN single point, 2 runs (48 atoms): 5 s (24 k-points) and 11 s (96 k-points) on 16 vCPUs (AMD EPYC).", "r²SCAN single point with band energies, 3 runs (48 atoms, 24 k-points): from 7 s (bands at 15 k-points) to 15 s (bands at 59 k-points) on 16 vCPUs, summing to 37 s.", "r²SCAN+SOC single point with band energies (48 atoms, 24 k-points, with a search for the band edges over many further k-points): 21 s on 16 vCPUs (AMD EPYC).", "Together these used 20 vCPU-minutes."]}}